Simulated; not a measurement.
{"formula": "Rb5TlS4", "space_group": "Pmmn", "property": "orbital make-up of the electronic states", "method": {"name": "r²SCAN+rVV10, with Löwdin's projections of the states", "program": "our DFT code", "known_error": "In our tests on 61 crystals, our DFT code and VASP agreed within 0.05 eV on a centre and 1 point on a share nine times in ten, but another choice of orbitals often changes a share by 10 to 60% of itself, and typically moves a centre by 0.1 eV, or by 0.3 for an early metal's d and 0.7 for a metal's p."}, "notes": ["Our DFT code projects the states on free atoms' orbitals, made orthogonal by Löwdin's method, and our own script averages over energy, so counts and shares are approximate.", "A shell's centre is the mean energy of the middle 80% of its filled states, over all its element's atoms, and its marks are the means around their 10% and 90% points. Its count includes its share of the bonds, so a formally empty shell has one too.", "Energies are from the valence-band top, and states are counted down to −17 eV. A shell may have gaps between its marks, so its centre is a mean and needn't be a level. Weight in a distant band can pull a mark far out, and the centre too.", "The shares of the highest filled and the lowest empty state are means over any states that are degenerate with them. Those within 0.3 eV can differ, since a flatter band nearby can outweigh that state.", "These states are calculated without spin–orbit coupling, which would split Rb 4p and Tl 6p.", "The remaining notes are on the crystal's structure and ground state.", "The gap in r²SCAN+rVV10 is typically 20 to 30% too narrow, by our tests."], "caution": "Some of these results are doubtful; see the notes after them.", "values": {"filled_shells": {"Rb 4p": {"electrons_per_atom": 6.0, "centre_eV": -10.35, "lower_mark_eV": -10.8, "upper_mark_eV": -9.9}, "Tl 6s": {"electrons_per_atom": 1.2, "centre_eV": -5.44, "lower_mark_eV": -11.2, "upper_mark_eV": -4.6}, "Tl 6p": {"electrons_per_atom": 1.6, "centre_eV": null, "lower_mark_eV": null, "upper_mark_eV": -1.2}, "S 3p": {"electrons_per_atom": 5.1, "centre_eV": -0.51, "lower_mark_eV": -2.1, "upper_mark_eV": -0.1}}, "shares_within_0.3_eV_of_the_valence_band_top_percent": {"S 3p": 95, "the rest": 5}, "shares_within_0.3_eV_of_the_conduction_band_bottom_percent": {"S 3p": 26, "Tl 6s": 13, "the rest": 61}, "shares_of_the_highest_filled_state_percent": {"S 3p": 95, "the rest": 5}, "shares_of_the_lowest_empty_state_percent": {"S 3p": 20, "Tl 6s": 10, "the rest": 69}}, "structure": {"origin_choice": 2, "cell": {"a": 9.609, "b": 10.082, "c": 7.852}, "sites": [["Rb", "2a", 0.25, 0.25, 0.1518], ["Rb", "8g", 0.0101, 0.5567, 0.2634], ["Tl", "2b", 0.25, 0.75, 0.7846], ["S", "4e", 0.25, 0.5377, 0.9685], ["S", "4f", 0.5263, 0.25, 0.3961]], "relaxed_in": "r²SCAN+rVV10", "starting_structure": "a calculated one from the Alexandria database"}, "ground_state": {"method": "r²SCAN+rVV10", "program": "our DFT code", "energy_above_hull_meV_per_atom": 51, "magnetic_order": "none"}, "notes_on_the_results": {"notes": ["Part of Tl 6p lies far down, among the s bands, which pull its lower mark down to −11.5 eV, and can pull its centre too, which comes out at −3.95 eV, so neither is given as a value.", "The highest energy at which Rb 4p holds most of the states is −9.84 eV, and the next band begins 0.35 eV above that.", "The rest of the states lies in shells that aren't named, such as most elements' outer s, or in no orbital, as between the atoms. At the conduction-band bottom it is so large that the named shells are a poor description. Most metals' empty p shells aren't projected on, so their neighbours' counts and shares take in part of that weight."]}, "run_times": {"this_property": ["Our DFT code, r²SCAN+rVV10 single point with density of states (20 atoms, 36 k-points, 252-point k-mesh for the density of states): 70 s on 16 vCPUs (Intel Xeon)."]}}